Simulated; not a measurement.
{"series": "surface segregation, as the strain changes (dopant: C; crystal: Si; face: (001)-2×1; cover: none)", "what_changes": "the strain", "about": "These values are gathered from the members' own records, and the series may have further members that aren't given here. A pair of members is compared in the methods that have both. The methods disagree on it if two put it in opposite orders, each by more than any stated margin, and it's otherwise too close to tell if one is within that margin. Signs are counted likewise. A percentage is null where the mean size is within the margin. Agreement between methods doesn't show that they're right.", "quantities": [{"quantity": "the segregation energy from a deep layer to the lowest site in the outermost layer of the atoms that it replaces, with any cover left in place, in eV", "methods_and_checks": ["Plane-wave PAW DFT on slabs in VASP 6.6.1, with no zero-point terms. The structures were relaxed with r²SCAN+rVV10, and any other method is a single point on those. This sort of step missed our check against measurements. Against 6 measured segregation enthalpies on Si(001) and Ge(001), r²SCAN+rVV10 was off by 0.29 eV on average (53% of their mean size), and too low in 4. On the same structures the error was 0.30 eV (53%) in HSE06-D3(BJ), 0.26 eV (47%) in rev-vdW-DF2, 0.28 eV (51%) in RPBE. Of 9 differences over 0.3 eV between those cases, r²SCAN+rVV10 had the right sign in 8, and was off by 0.39 eV (72%) on average. The references are all one laboratory's, from growth that may not have reached equilibrium, and no compound was checked. These checks, and any counts of repeated searches, are from calculations in our DFT code, another code. On our DFT code's structures for 81 cases, VASP's barriers and energies differed from that code's by a mean 0.016 eV in r²SCAN+rVV10 (1.4% of their mean size), by 0.009 eV or less in HSE06-D3(BJ) and RPBE (under 1%), and by 0.031 eV in rev-vdW-DF2 (3%). In the 38 quickest of 64 cases that were repeated whole, r²SCAN+rVV10's values differed by a median 0.013 eV (1%). But three of those searches ended with another path or site, and had values up to fourfold, or 1.5 eV, apart. RPBE has no dispersion term, so can put a state that dispersion binds, as it does a large adsorbed molecule, far too high. The methods' agreement is therefore also counted without it. "], "members": [{"member": "strained by −3.0% in its plane", "note": "Its own record lists a doubt.", "r²SCAN+rVV10": -0.51, "HSE06-D3(BJ)": -0.45, "rev-vdW-DF2": -0.34, "RPBE": -0.4}, {"member": "strained by −1.5% in its plane", "r²SCAN+rVV10": -0.69, "HSE06-D3(BJ)": -0.62, "rev-vdW-DF2": -0.52, "RPBE": -0.6}, {"member": "strained by +1.5% in its plane", "r²SCAN+rVV10": -1.02, "HSE06-D3(BJ)": -0.95, "rev-vdW-DF2": -0.84, "RPBE": -0.92}, {"member": "strained by +3.0% in its plane", "note": "Its own record lists a doubt. In one of its states a bare dimer is flat, and the methods disagree on what that costs.", "r²SCAN+rVV10": -1.24, "HSE06-D3(BJ)": -1.12, "rev-vdW-DF2": -1.03, "RPBE": -1.11}], "agreement": {"margin": 0.03, "all methods but RPBE": {"on_each_member's_sign": {"agree": 4, "disagree": 0}, "on_each_pair's_order": {"agree": 6, "disagree": 0}}, "all methods": {"on_each_member's_sign": {"agree": 4, "disagree": 0}, "on_each_pair's_order": {"agree": 6, "disagree": 0}}, "HSE06-D3(BJ) against r²SCAN+rVV10": {"on_each_member's_sign": {"agree": 4, "disagree": 0}, "on_each_pair's_order": {"agree": 6, "disagree": 0}, "mean_difference": 0.08, "mean_absolute_difference_as_percent_of_the_mean_size": 9.2, "mean_absolute_difference_in_changes_between_members_as_percent_of_their_mean_size": 7.1}, "rev-vdW-DF2 against r²SCAN+rVV10": {"on_each_member's_sign": {"agree": 4, "disagree": 0}, "on_each_pair's_order": {"agree": 6, "disagree": 0}, "mean_difference": 0.182, "mean_absolute_difference_as_percent_of_the_mean_size": 21.1, "mean_absolute_difference_in_changes_between_members_as_percent_of_their_mean_size": 5.2}, "RPBE against r²SCAN+rVV10": {"on_each_member's_sign": {"agree": 4, "disagree": 0}, "on_each_pair's_order": {"agree": 6, "disagree": 0}, "mean_difference": 0.107, "mean_absolute_difference_as_percent_of_the_mean_size": 12.4, "mean_absolute_difference_in_changes_between_members_as_percent_of_their_mean_size": 5.2}}}, {"quantity": "the segregation energy from a deep layer to the lowest site in the second outermost layer of the atoms that it replaces, with any cover left in place, in eV", "methods_and_checks": ["Plane-wave PAW DFT on slabs in VASP 6.6.1, with no zero-point terms. The structures were relaxed with r²SCAN+rVV10, and any other method is a single point on those. This sort of step missed our check against measurements. Against 6 measured segregation enthalpies on Si(001) and Ge(001), r²SCAN+rVV10 was off by 0.29 eV on average (53% of their mean size), and too low in 4. On the same structures the error was 0.30 eV (53%) in HSE06-D3(BJ), 0.26 eV (47%) in rev-vdW-DF2, 0.28 eV (51%) in RPBE. Of 9 differences over 0.3 eV between those cases, r²SCAN+rVV10 had the right sign in 8, and was off by 0.39 eV (72%) on average. The references are all one laboratory's, from growth that may not have reached equilibrium, and no compound was checked. These checks, and any counts of repeated searches, are from calculations in our DFT code, another code. On our DFT code's structures for 81 cases, VASP's barriers and energies differed from that code's by a mean 0.016 eV in r²SCAN+rVV10 (1.4% of their mean size), by 0.009 eV or less in HSE06-D3(BJ) and RPBE (under 1%), and by 0.031 eV in rev-vdW-DF2 (3%). In the 38 quickest of 64 cases that were repeated whole, r²SCAN+rVV10's values differed by a median 0.013 eV (1%). But three of those searches ended with another path or site, and had values up to fourfold, or 1.5 eV, apart. RPBE has no dispersion term, so can put a state that dispersion binds, as it does a large adsorbed molecule, far too high. The methods' agreement is therefore also counted without it. "], "members": [{"member": "strained by −3.0% in its plane", "note": "Its own record lists a doubt.", "r²SCAN+rVV10": -0.19, "HSE06-D3(BJ)": -0.12, "rev-vdW-DF2": -0.17, "RPBE": -0.18}, {"member": "strained by −1.5% in its plane", "r²SCAN+rVV10": -0.22, "HSE06-D3(BJ)": -0.11, "rev-vdW-DF2": -0.18, "RPBE": -0.23}, {"member": "strained by +1.5% in its plane", "r²SCAN+rVV10": -0.43, "HSE06-D3(BJ)": -0.29, "rev-vdW-DF2": -0.37, "RPBE": -0.42}, {"member": "strained by +3.0% in its plane", "note": "Its own record lists a doubt. In one of its states a bare dimer is flat, and the methods disagree on what that costs.", "r²SCAN+rVV10": -0.61, "HSE06-D3(BJ)": -0.48, "rev-vdW-DF2": -0.53, "RPBE": -0.58}], "agreement": {"margin": 0.03, "all methods but RPBE": {"on_each_member's_sign": {"agree": 4, "disagree": 0}, "on_each_pair's_order": {"agree": 5, "disagree": 0, "too_close_to_tell": 1}}, "all methods": {"on_each_member's_sign": {"agree": 4, "disagree": 0}, "on_each_pair's_order": {"agree": 5, "disagree": 0, "too_close_to_tell": 1}}, "HSE06-D3(BJ) against r²SCAN+rVV10": {"on_each_member's_sign": {"agree": 4, "disagree": 0}, "on_each_pair's_order": {"agree": 5, "disagree": 0, "too_close_to_tell": 1}, "mean_difference": 0.113, "mean_absolute_difference_as_percent_of_the_mean_size": 31.0, "mean_absolute_difference_in_changes_between_members_as_percent_of_their_mean_size": 15.6}, "rev-vdW-DF2 against r²SCAN+rVV10": {"on_each_member's_sign": {"agree": 4, "disagree": 0}, "on_each_pair's_order": {"agree": 5, "disagree": 0, "too_close_to_tell": 1}, "mean_difference": 0.05, "mean_absolute_difference_as_percent_of_the_mean_size": 13.8, "mean_absolute_difference_in_changes_between_members_as_percent_of_their_mean_size": 13.6}, "RPBE against r²SCAN+rVV10": {"on_each_member's_sign": {"agree": 4, "disagree": 0}, "on_each_pair's_order": {"agree": 5, "disagree": 0, "too_close_to_tell": 1}, "mean_difference": 0.01, "mean_absolute_difference_as_percent_of_the_mean_size": 4.1, "mean_absolute_difference_in_changes_between_members_as_percent_of_their_mean_size": 8.2}}}]}